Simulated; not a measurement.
{"formula": "CaCrO3", "space_group": "P-1", "property": "magnetic ground state among collinear orders", "method": {"name": "r²SCAN+U (U = 1 eV on Cr)", "program": "dft", "known_error": "On oxides and halides with a U in our tests, it told rightly whether a magnet has a net moment or is an antiferromagnet in 158 of 184, missed measured ordered moments by 0.3 μB on average, and gave an order to 10 of 11 that really have none. Its competing phases and elements may have used any of our builds. Put on one zero, their energies agreed within 0.13 meV per atom in nine of ten, but about one magnetic run in fifty ended in another state."}, "notes": ["The moments are spins alone, and a site's is that within a sphere whose radius is about 0.4 of its atom's shortest bond.", "A label such as O1 counts that element's sites, in the structure's order."], "caution": "Some of these results are doubtful; see the notes after them.", "structure": {"cell": {"a": 5.12, "b": 5.214, "c": 5.689, "alpha": 92.33, "beta": 113.9, "gamma": 118.86}, "sites": [["Ca", "2i", 0.2263, 0.3598, 0.0987], ["Cr", "2i", 0.1845, 0.8293, 0.5236], ["O", "2i", 0.0426, 0.98, 0.7199], ["O", "2i", 0.2505, 0.568, 0.7134], ["O", "2i", 0.3334, 0.8196, 0.2761]], "relaxed_in": "r²SCAN+U (U = 1 eV on Cr)", "starting_structure": "a calculated one from the Alexandria database"}, "values": {"magnetic_order": "ferromagnetic", "kind_of_order_is_decided_in_this_method": true, "net_moment_μB_per_formula_unit": 2.0, "magnetisation_T": 0.4, "site_moments_μB": {"Cr": 1.73, "O1": -0.04, "O2": -0.04, "O3": -0.06}, "list_of_orders": [{"order": "parallel spins", "energy_meV_per_magnetic_atom": 0}, {"order": "spins opposed in none of the Cr–Cr pairs at 2.95 Å, none at 3.11 Å and all at 4.74 Å", "energy_meV_per_magnetic_atom": 1.1}, {"order": "spins opposed in none of the Cr–Cr pairs at 2.95 Å, all at 3.11 Å and none at 4.74 Å", "energy_meV_per_magnetic_atom": 8.0}, {"order": "spins opposed in none of the Cr–Cr pairs at 2.95 Å, all at 3.11 Å and all at 4.74 Å", "energy_meV_per_magnetic_atom": 8.3}, {"order": "spins opposed in all of the Cr–Cr pairs at 2.95 Å, none at 3.11 Å and all at 4.74 Å", "energy_meV_per_magnetic_atom": 12.6}]}, "measured": ["Measured on CaCrO3 (orthorhombic perovskite, Pnma): ordered moment 1.09 μB (for Cr).", "Measured on CaCrO3 (perovskite, Pnma): ordered moment 1.2 μB (for Cr, quoted experimental value)."], "ground_state": {"method": "r²SCAN+U", "program": "dft", "energy_above_hull_meV_per_atom": 97}, "notes_on_the_results": {"notes": ["By their coarse meshes of k-points, the list's energies can be several meV off.", "Another structure of this formula, one from the Materials Project in space group Pnma, lies 52 meV per atom below the crystal.", "This is the lowest state found from 17 collinear starts. The list's distances and energies, per Cr, are from rougher runs with fewer k-points, on the structure relaxed from parallel spins. With the full k-points, and relaxed only where that promised a gain, the best other state lies 1.1 meV per Cr higher. The list leaves out further states, from +12.7 up.", "The electrons with a U may settle in several states, and this is the lowest that a search found in this cell.", "In our tests on oxides of tetravalent or pentavalent Cr, so narrow a gap in r²SCAN with a U was typically a quarter of HSE06's. So it may be several times too narrow, though the only one that we could set against measurement was too wide."]}}